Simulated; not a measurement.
{"formula": "Pd2Si", "space_group": "P-62m", "property": "relaxed structure and ground state", "method": {"name": "PBEsol", "program": "dft", "in_general": "The crystal is relaxed with density functional theory in a plane-wave PAW code, using PBEsol, a GGA functional, with spin. DFT starts from a learned potential's guess (PET-MAD or PET-OMat) where that lies near the starting structure, and from the starting structure too where the guess goes far. A few collinear magnetic orders are tried wherever a moment survives, and the relaxation keeps the starting symmetry unless such an order lowers it. All this is at 0 K, for perfectly ordered crystals, without zero-point energy, spin–orbit coupling, a Hubbard U or long-range dispersion forces."}, "structure": {"cell": {"a": 6.461, "c": 3.453}, "sites": [["Pd", "3f", 0.3933, 0, 0], ["Pd", "3g", 0.7347, 0, 0.5], ["Si", "1a", 0, 0, 0], ["Si", "2d", "1/3", "2/3", 0.5]], "relaxed_in": "PBEsol", "starting_structure": "a measured one from the Crystallography Open Database", "before_relaxation": {"space_group": "P-62m", "cell": {"a": 6.496, "c": 3.433}, "sites": [["Pd", "3f", 0.3938, 0, 0], ["Pd", "3g", 0.7364, 0, 0.5], ["Si", "1a", 0, 0, 0], ["Si", "2d", "1/3", "2/3", 0.5]]}}, "values": {"volume_Å3_per_atom": 13.87, "density_g_per_cm3": 9.61, "formation_energy_eV_per_atom": -0.764, "band_gap_eV": 0.0, "magnetic_order": "none"}, "measured": ["Measured at an unlisted temperature: a = 6.496 Å and c = 3.433 Å (Acta Chemica Scandinavica 20, 2381, 1966; COD 9017376). The relaxed volume is 0.5% smaller. In the measured cell, the relaxed fractional coordinates put every atom within 0.02 Å of its measured place."], "notes_on_the_results": {"notes": ["Relaxed Pd₂Si: space group P-62m, 9 atoms in the primitive cell, 13.87 Å³ per atom, 9.61 g/cm³", "Neighbours: Pd1 has 5 Si (1 at 2.54 and 4 at 2.63 Å) and 6 Pd (2 at 2.80 and 4 at 2.83 Å). Pd2 has 4 Si (2 at 2.40 and 2 at 2.43 Å) and 8 Pd (2 at 2.80, 4 at 2.83 and 2 at 2.97 Å) [distorted cuboctahedron]. Si1 has 9 Pd (6 at 2.43 and 3 at 2.54 Å) [tricapped trigonal prism]. Si2 has 9 Pd (3 at 2.40 and 6 at 2.63 Å). The shortest Si–Si distance is 3.45 Å.", "Formation energy: −0.764 eV per atom, from fcc Pd (space group Fm-3m) and Si (space group Fd-3m).", "Magnetism: no moments. No lower state came from starting with parallel spins.", "Band gap (PBEsol): none, so it is a metal. Its electrons could fill whole bands, but these overlap the next by at least 1.69 eV. The density of states at the Fermi level, averaged over about 0.1 eV, is 0.20 per eV per atom."]}, "run_times": {"this_calculation": ["PBEsol single point, 5 runs (9 atoms): from 4 s (360 k-points, light settings) to 40 s (360 k-points, spin-polarised, light settings) on 4 vCPUs, summing to 1.7 min.", "PBEsol relaxation, 2 runs (9 atoms, 6 steps): 43 s (396 k-points) and 91 s (896 k-points) on 4 vCPUs.", "PBEsol single point with band energies (9 atoms, 432 k-points, bands at 158 k-points): 30 s on 4 vCPUs (Intel Xeon).", "Together these used 18 vCPU-minutes."]}}